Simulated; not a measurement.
{"material": "amorphous SiO₂/largely crystalline HfO₂ with an oxide layer of 75% Rb and 25% Ga", "family": "dipole layers between amorphous silica and largely crystalline hafnia", "design": {"dopant": "Ga", "codopant": "Rb", "share": 75}, "added_cations_1e14_per_cm2": {"Ga": 1.81, "Rb": 5.44}, "method": "Learned potentials made this structure. NEP89 quenched the two films, and PET-MAD relaxed them, and then, with every mass set to 25 u, melted the middle of the stack at 5000 K, held it at 3200 K for 4.5 ps, cooled it to 1400 K in 9 ps and then to 100 K, and relaxed it. r²SCAN at 500 eV (PAW, Γ point, dipole correction) then relaxed it for up to 12 steps, towards 0.12 eV/Å. Atoms tagged 0 stayed where the potentials put them, and those tagged 2 moved as one body. The undoped stacks' and crystalline oxides' values were calculated beforehand in the DFT code, with the same PAW files. A threshold shift is the vacuum step of a blank, which is the same stack with a layer of HfO₂, less this stack's.", "check_against_measurements": "This method missed its check: for six elements, differences between mean shifts were 0.32 V off, where 0.25 was allowed and predicting no change gives 0.44. That supports a large change's direction, and not its size. The other quantities are unchecked. No measured shift was compared for Ga. No measured shift was compared for Rb.", "limits": "There is no silicon channel, gate metal or fixed charge, and the layer was put at the interface by hand. The potentials have no explicit long-range electrostatics. PET-MAD's energies favour large dipoles more than r²SCAN's do, so it probably exaggerates differences between layers. The slab's free faces can set its gap. The melt's height is fixed by an assumed volume for each oxide, which the added thickness mostly repeats.", "note": "This is one small glass. Its step scatters from glass to glass by 0.6 to 1.2 V, depending on the layer, so only the mean of many is a prediction. A state's shares are as the DFT code divides it among the atoms, and another division would give other shares.", "zero_of_the_shifts": "The blank only adds HfO₂ to HfO₂, which should shift nothing, yet its vacuum step lies 0.26 ± 0.05 V from that of the stack with no layer, for an unknown cause. So the zero of these shifts is unsure by about that much, and those from the blank were mostly more negative than the measured ones.", "threshold_shift_of_all_cells_V": {"mean": -1.394, "standard_error": 0.114, "cells": 125, "mean_from_the_stack_with_no_layer": -1.127}, "r2SCAN": {"vacuum_step_hafnia_less_silica_eV": -1.241, "slab_gap_eV": 3.437, "highest_filled_state_shares": {"O": 0.94, "Si": 0.06, "Hf": 0.0, "Ga": 0.0, "Rb": 0.01}, "lowest_empty_state_shares": {"O": 0.43, "Si": 0.01, "Hf": 0.54, "Ga": 0.0, "Rb": 0.02}, "threshold_shift_V": -0.125, "largest_force_left_eV_per_angstrom": 0.1, "dopants": {"Ga": {"effective_coordination_number": 4.78, "oxygen_bond_angstrom": 1.925, "share_of_its_oxygens_on_Si": 0.44, "share_of_its_oxygens_on_Hf": 0.56}, "Rb": {"effective_coordination_number": 5.32, "oxygen_bond_angstrom": 2.922, "share_of_its_oxygens_on_Si": 0.8, "share_of_its_oxygens_on_Hf": 0.36}}, "Si_O_Si_bridges": 42, "oxygens_on_one_Si": 12, "O_O_bonds": 0}, "structure_from_the_learned_potentials": {"cell_angstrom": [10.5, 10.5, 29.0], "elements": "O O O O O Si Si O Si Si Si Si O O O O O O Si O O O Si O Si Si O Si Si O O O O O O Si O O O O Si O O O O Si Si Si O O O Si Si Si O O O O O O O Si O O O Si O O Si Si O O Hf O O O Hf Hf O O O O Hf O O Hf O O Hf O Hf O O O Hf O O O O O Hf Hf O O O O O O O Hf O O O O O O O Hf Hf Hf Hf O O O O O Hf O O Hf Hf O O Hf Hf O O Hf Hf O Hf Hf O O Ga Rb Rb Rb O O Ga Rb O O O Rb O Rb", "tags": "00011101110100101100001110110011101000110001010010101100001001111000111112211211212111211122221112222112222221121112112221112222221211211211122111111111111111", "positions_angstrom": [[0.65, 7.372, 8.508], [7.923, 1.244, 8.737], [8.606, 9.774, 5.724], [6.613, 4.151, 20.128], [2.865, 0.426, 10.923], [7.556, 7.288, 9.834], [7.054, 9.508, 6.166], [6.634, 8.461, 10.239], [7.971, 2.841, 9.093], [5.888, 5.755, 11.403], [3.577, 5.791, 7.099], [5.95, 4.975, 17.329], [9.646, 9.429, 8.031], [1.666, 3.479, 5.172], [9.153, 7.719, 10.084], [0.365, 2.667, 7.27], [2.378, 3.033, 12.814], [3.402, 7.575, 10.43], [6.63, 6.561, 6.902], [2.725, 1.775, 6.793], [2.504, 6.864, 6.5], [7.392, 6.573, 8.346], [0.854, 5.589, 15.918], [0.248, 1.134, 11.12], [5.437, 2.997, 11.075], [6.426, 0.661, 8.474], [5.323, 0.421, 9.644], [10.412, 2.758, 11.087], [10.016, 9.482, 6.463], [9.395, 3.806, 5.399], [1.27, 3.322, 10.402], [7.42, 6.049, 10.984], [1.677, 7.815, 18.646], [0.58, 0.2, 6.28], [6.544, 3.064, 9.884], [1.262, 1.297, 7.283], [8.175, 3.65, 7.712], [7.003, 2.709, 5.473], [9.166, 3.099, 10.126], [5.022, 5.601, 10.034], [0.353, 3.848, 6.123], [1.536, 0.612, 8.712], [5.041, 6.431, 7.19], [4.733, 9.48, 11.89], [3.737, 4.37, 6.353], [3.982, 7.994, 11.948], [5.783, 1.675, 5.782], [3.136, 2.977, 5.788], [5.322, 1.543, 11.868], [4.432, 2.27, 5.055], [5.387, 3.55, 18.061], [7.929, 3.869, 6.126], [3.448, 6.009, 9.974], [1.372, 0.275, 10.273], [6.676, 9.743, 7.739], [6.801, 7.912, 5.997], [5.627, 1.62, 7.416], [6.175, 0.134, 5.34], [2.852, 8.027, 13.034], [0.434, 5.36, 6.74], [0.163, 8.031, 6.047], [10.261, 8.499, 9.221], [0.7, 9.284, 10.314], [5.819, 4.235, 12.087], [5.172, 6.873, 12.344], [0.928, 6.899, 6.953], [2.892, 5.455, 8.53], [7.207, 5.324, 6.015], [4.512, 0.326, 11.033], [2.57, 3.63, 11.333], [10.112, 3.43, 12.525], [2.668, 5.263, 11.208], [9.656, 1.193, 16.456], [1.604, 0.11, 21.932], [10.348, 8.216, 23.942], [10.358, 9.113, 19.79], [7.048, 9.893, 17.328], [3.352, 1.527, 22.416], [3.929, 9.21, 19.811], [8.024, 0.102, 15.757], [6.853, 0.157, 23.887], [5.014, 5.94, 18.339], [10.35, 6.775, 22.419], [6.647, 9.444, 19.7], [3.518, 6.461, 20.234], [8.474, 5.54, 19.746], [5.1, 7.89, 22.129], [10.004, 5.881, 18.19], [1.839, 9.439, 19.941], [5.791, 0.911, 17.961], [5.101, 9.363, 23.517], [8.612, 5.362, 21.933], [3.351, 0.158, 23.888], [8.598, 7.888, 22.131], [1.428, 2.151, 19.405], [3.472, 1.587, 20.301], [6.865, 6.808, 20.27], [6.847, 8.216, 23.945], [5.1, 2.641, 22.125], [6.852, 5.406, 23.888], [5.101, 4.113, 23.516], [1.511, 5.84, 19.248], [0.128, 9.922, 16.715], [10.354, 5.407, 23.892], [3.351, 5.408, 23.89], [3.352, 8.218, 23.943], [8.612, 0.11, 21.933], [1.603, 5.36, 21.933], [10.353, 0.156, 23.89], [10.387, 8.172, 17.566], [8.468, 0.771, 18.352], [8.601, 2.639, 22.13], [8.492, 8.629, 18.072], [10.379, 1.343, 20.353], [10.352, 6.354, 20.413], [1.6, 7.888, 22.132], [0.44, 2.578, 17.725], [5.346, 7.796, 19.29], [3.349, 6.778, 22.418], [6.848, 6.777, 22.419], [1.601, 9.363, 23.518], [0.5, 7.194, 15.856], [8.301, 2.773, 16.872], [5.601, 5.01, 15.809], [5.106, 0.114, 21.932], [10.353, 2.966, 23.94], [8.601, 9.362, 23.518], [6.849, 2.967, 23.941], [1.604, 2.638, 22.128], [1.603, 4.112, 23.517], [8.679, 10.11, 19.913], [3.353, 2.966, 23.942], [5.628, 8.457, 17.435], [4.633, 4.631, 19.915], [6.85, 1.529, 22.417], [9.024, 3.652, 19.315], [7.485, 5.172, 17.827], [8.604, 4.112, 23.517], [5.075, 0.444, 19.783], [6.825, 1.441, 20.33], [7.245, 2.708, 18.732], [10.352, 1.525, 22.416], [5.102, 5.363, 21.931], [2.567, 4.018, 19.528], [9.591, 4.054, 17.476], [0.498, 6.631, 12.354], [1.54, 10.042, 14.177], [3.887, 7.067, 15.448], [1.82, 5.352, 17.234], [0.25, 1.933, 14.926], [0.853, 3.364, 13.939], [7.613, 9.905, 12.239], [3.907, 3.117, 10.547], [1.617, 4.969, 14.585], [10.0, 4.681, 15.797], [7.698, 3.972, 14.337], [1.916, 0.37, 18.687], [3.51, 3.063, 16.006]]}, "structure_after_r2SCAN": {"cell_angstrom": [10.5, 10.5, 29.0], "elements": "O O O O O Si Si O Si Si Si Si O O O O O O Si O O O Si O Si Si O Si Si O O O O O O Si O O O O Si O O O O Si Si Si O O O Si Si Si O O O O O O O Si O O O Si O O Si Si O O Hf O O O Hf Hf O O O O Hf O O Hf O O Hf O Hf O O O Hf O O O O O Hf Hf O O O O O O O Hf O O O O O O O Hf Hf Hf Hf O O O O O Hf O O Hf Hf O O Hf Hf O O Hf Hf O Hf Hf O O Ga Rb Rb Rb O O Ga Rb O O O Rb O Rb", "tags": "00011101110100101100001110110011101000110001010010101100001001111000111112211211212111211122221112222112222221121112112221112222221211211211122111111111111111", "positions_angstrom": [[0.65, 7.372, 8.508], [7.923, 1.244, 8.737], [8.606, 9.774, 5.724], [6.955, 3.96, 19.621], [2.885, 0.39, 10.898], [7.553, 7.273, 9.838], [7.054, 9.508, 6.166], [6.612, 8.43, 10.243], [8.003, 2.835, 9.081], [5.887, 5.753, 11.382], [3.577, 5.791, 7.099], [6.348, 4.899, 16.849], [9.646, 9.429, 8.031], [1.666, 3.479, 5.172], [9.139, 7.731, 10.077], [0.365, 2.667, 7.27], [2.494, 2.878, 12.592], [3.423, 7.578, 10.398], [6.63, 6.561, 6.902], [2.725, 1.775, 6.793], [2.504, 6.864, 6.5], [7.392, 6.573, 8.346], [1.246, 5.496, 15.515], [0.283, 1.17, 11.081], [5.445, 3.0, 11.032], [6.426, 0.661, 8.474], [5.35, 0.426, 9.65], [10.523, 2.799, 10.951], [10.016, 9.482, 6.463], [9.395, 3.806, 5.399], [1.372, 3.275, 10.188], [7.426, 6.026, 10.979], [2.035, 7.685, 18.191], [0.58, 0.2, 6.28], [6.619, 3.066, 9.922], [1.262, 1.297, 7.283], [8.175, 3.65, 7.712], [7.003, 2.709, 5.473], [9.238, 3.105, 10.046], [5.049, 5.616, 9.997], [0.353, 3.848, 6.123], [1.536, 0.612, 8.712], [5.041, 6.431, 7.19], [4.771, 9.497, 11.891], [3.737, 4.37, 6.353], [4.016, 8.009, 11.902], [5.783, 1.675, 5.782], [3.136, 2.977, 5.788], [5.29, 1.57, 11.861], [4.432, 2.27, 5.055], [5.779, 3.442, 17.496], [7.929, 3.869, 6.126], [3.473, 6.011, 9.955], [1.383, 0.268, 10.267], [6.676, 9.743, 7.739], [6.801, 7.912, 5.997], [5.627, 1.62, 7.416], [6.175, 0.134, 5.34], [2.886, 8.067, 12.982], [0.434, 5.36, 6.74], [0.163, 8.031, 6.047], [10.257, 8.498, 9.22], [0.693, 9.286, 10.309], [5.76, 4.237, 12.065], [5.179, 6.877, 12.316], [0.928, 6.899, 6.953], [2.892, 5.455, 8.53], [7.207, 5.324, 6.015], [4.529, 0.328, 11.024], [2.642, 3.581, 11.16], [10.299, 3.592, 12.329], [2.71, 5.218, 11.162], [9.92, 0.999, 15.973], [1.984, -0.053, 21.438], [10.728, 8.052, 23.448], [10.704, 8.998, 19.27], [7.35, 9.708, 16.872], [3.731, 1.363, 21.921], [4.266, 9.058, 19.362], [8.284, -0.093, 15.274], [7.233, -0.006, 23.392], [5.395, 5.803, 17.885], [10.729, 6.612, 21.924], [6.983, 9.278, 19.219], [3.903, 6.306, 19.751], [8.838, 5.362, 19.255], [5.48, 7.726, 21.634], [10.411, 5.644, 17.71], [2.192, 9.321, 19.47], [6.133, 0.767, 17.488], [5.481, 9.2, 23.023], [8.992, 5.198, 21.438], [3.731, -0.006, 23.394], [8.978, 7.724, 21.636], [1.808, 2.006, 18.87], [3.864, 1.462, 19.81], [7.237, 6.636, 19.789], [7.227, 8.052, 23.451], [5.48, 2.478, 21.631], [7.232, 5.243, 23.393], [5.481, 3.949, 23.021], [1.883, 5.713, 18.783], [0.456, 9.786, 16.275], [10.734, 5.243, 23.398], [3.731, 5.245, 23.396], [3.732, 8.054, 23.448], [8.992, -0.054, 21.438], [1.983, 5.197, 21.439], [10.733, -0.008, 23.396], [10.718, 8.061, 17.144], [8.782, 0.603, 17.856], [8.981, 2.475, 21.636], [8.81, 8.464, 17.618], [10.79, 1.198, 19.851], [10.707, 6.239, 19.911], [1.98, 7.725, 21.637], [0.769, 2.403, 17.224], [5.684, 7.631, 18.865], [3.729, 6.614, 21.923], [7.228, 6.614, 21.924], [1.981, 9.199, 23.023], [0.762, 7.052, 15.458], [8.611, 2.638, 16.373], [6.006, 5.045, 15.334], [5.486, -0.049, 21.438], [10.733, 2.802, 23.445], [8.981, 9.198, 23.023], [7.229, 2.804, 23.447], [1.984, 2.475, 21.634], [1.983, 3.948, 23.023], [8.999, 9.952, 19.424], [3.733, 2.803, 23.448], [5.915, 8.315, 17.0], [4.991, 4.461, 19.416], [7.23, 1.365, 21.922], [9.344, 3.467, 18.813], [7.879, 5.101, 17.338], [8.984, 3.949, 23.022], [5.421, 0.279, 19.306], [7.2, 1.255, 19.841], [7.569, 2.521, 18.223], [10.732, 1.362, 21.921], [5.482, 5.199, 21.437], [2.932, 3.867, 19.037], [9.948, 3.864, 16.995], [0.605, 6.775, 12.338], [2.434, 10.402, 14.137], [4.124, 7.013, 15.216], [2.243, 5.264, 16.795], [0.432, 1.782, 14.474], [1.003, 3.38, 13.742], [7.742, 9.856, 12.227], [3.982, 3.11, 10.354], [2.029, 4.943, 14.189], [10.459, 4.465, 15.306], [8.017, 3.995, 13.89], [2.324, 0.224, 18.187], [4.047, 3.154, 15.194]]}, "run_times": ["melt and quench of 2 cells with the learned potential PET-MAD, 64 runs (158 atoms): 2,617 to 5,335 s each on 4 vCPUs (AMD EPYC, Intel Xeon).", "r²SCAN relaxation, 125 runs (158 atoms): 124 to 1,173 s each on 16 vCPUs (AMD EPYC, Intel Xeon).", "HSE06 single point, 4 runs (158 atoms): 615 to 832 s each on 16 vCPUs (Intel Xeon)."]}